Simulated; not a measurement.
{"formula": "Ba(SeH)F", "space_group": "Amm2", "property": "electric field gradients and quadrupole couplings", "method": {"name": "r²SCAN", "program": "dft", "known_error": "In our tests on 74 crystals, 83 quadrupole couplings of various elements lay typically 10% from the measured ones, and within 25% four times in five, though small ones can be far off."}, "notes": ["The gradients are for atoms at rest. Vzz is the tensor's principal value of largest size. A coupling is the size of eQVzz/h, for the isotope's tabulated quadrupole moment Q (Stone, IAEA, INDC(NDS)-0833, 2021).", "Our tests had no ²H.", "The remaining notes are on the crystal's structure and ground state.", "The gap in r²SCAN is typically 20 to 30% too narrow, by our tests."], "values": {"sites": {"Ba": {"Vzz_1e21_V_per_m2": 15.4, "asymmetry": 0.2, "Vzz_axis": "along a", "isotope": "137Ba", "quadrupole_coupling_size_MHz": 87.8, "highest_NQR_line_MHz": 44.2}, "H": {"Vzz_1e21_V_per_m2": 1.71, "asymmetry": 0.0, "isotope": "2H", "quadrupole_coupling_size_MHz": 0.118, "highest_NQR_line_MHz": 0.088}, "Se": {"Vzz_1e21_V_per_m2": 40.7, "asymmetry": 0.03}, "F": {"Vzz_1e21_V_per_m2": -1.73, "asymmetry": 0.25}}}, "structure": {"cell": {"a": 5.07, "b": 4.473, "c": 7.579}, "sites": [["Ba", "2a", 0, 0, 0], ["H", "2b", 0.5, 0, 0.4441], ["Se", "2b", 0.5, 0, 0.6382], ["F", "2a", 0, 0, 0.3323]], "relaxed_in": "r²SCAN", "starting_structure": "a calculated one from the Alexandria database"}, "ground_state": {"method": "r²SCAN", "program": "dft", "energy_above_hull_meV_per_atom": 28, "magnetic_order": "none"}, "run_times": {"this_property": ["r²SCAN single point with electric field gradients (4 atoms, 480 k-points): 15 s on 4 vCPUs (Intel Xeon)."]}}